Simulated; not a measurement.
{"formula": "Ba2Zn(BO3)2", "space_group": "C2/m", "property": "effective masses", "method": {"name": "r²SCAN without spin–orbit coupling or phonons, as the bare bands' conductivity masses, averaged over each edge's carriers at 300 K", "program": "The DFT code and BoltzTraP2 26.3.1", "known_error": "In our tests against HSE06 with spin–orbit coupling, r²SCAN's mean masses were 8% off for the electrons of 12 semiconductors and 13% off for the holes of nine, which were mostly too light."}, "notes": ["A carrier's mass is the harmonic mean over directions.", "The distance to the next band is the least at one k-point, among the states within 0.1 eV of the edge.", "The remaining notes are on the crystal's structure and ground state.", "The gap in r²SCAN is typically 20 to 30% too narrow, by our tests."], "caution": "The crystal's structure or ground state is in some doubt; see the notes after the results.", "structure": {"cell": {"a": 9.507, "b": 5.258, "c": 6.246, "beta": 117.12}, "sites": [["Ba", "4i", 0.2132, 0, 0.6782], ["Zn", "2a", 0, 0, 0], ["B", "4i", 0.4292, 0, 0.2275], ["O", "4i", 0.2743, 0, 0.1883], ["O", "8j", 0.0084, 0.2721, 0.247]], "relaxed_in": "r²SCAN", "starting_structure": "a calculated one from the Alexandria database"}, "values": {"electron_mass_mₑ": 0.51, "electron_masses_by_direction_mₑ": {"at 9° from the normal to the ab plane": 0.44, "along b": 0.45, "at 9° from a": 0.71}, "electron_density_of_states_mass_mₑ": 0.51, "effective_density_of_conduction_states_at_300_K_per_cm3": 9.3e+18, "conduction_bottom_at": "Γ", "distance_to_the_next_conduction_band_eV": 0.91, "hole_mass_mₑ": 1.6, "hole_masses_by_direction_mₑ": {"along b": 0.76, "at 13° from a": 2.3, "at 13° from the normal to the ab plane": 7.5}, "hole_density_of_states_mass_mₑ": 2.1, "effective_density_of_valence_states_at_300_K_per_cm3": 7.7e+19, "valence_top_at": "Γ", "distance_to_the_next_valence_band_eV": 0.1}, "ground_state": {"method": "r²SCAN", "program": "dft", "energy_above_hull_meV_per_atom": 19, "magnetic_order": "none"}, "notes_on_the_results": {"notes": ["The remaining notes are on the crystal's structure and ground state.", "The crystal lies 19 meV per atom above another structure of this formula, in space group Pca2_1."]}, "run_times": {"this_property": ["r²SCAN single point with band energies (11 atoms, 72 k-points, bands at 114 k-points): 12 s on 4 vCPUs (AMD EPYC).", "r²SCAN single point with band energies, 4 runs (11 atoms, 72 k-points): from 5 s (bands at 280 k-points) to 8 s (bands at 320 k-points) on 16 vCPUs (AMD EPYC), summing to 26 s.", "BoltzTraP2, band interpolation and Boltzmann transport (11 atoms, 4 bands, 608 irreducible k-points): 9 s on 4 vCPUs (Intel Xeon).", "Together these used 8.3 vCPU-minutes."]}}